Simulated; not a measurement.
{"property": "adsorption energy", "adsorbate": "tBuCOOH", "adsorbate_name": "pivalic acid", "adsorbate_formula": "C5H10O2", "surface": "Ru(0001), with a quarter layer of O in hcp hollows (2×2)", "series": ["Adsorption of the carboxylic acids, RCOOH, on Ru(0001), with a quarter layer of O in hcp hollows (2×2), changing the group R", "Adsorption of tBuCOOH on the metals, nitrides and oxides that meet in selective deposition, changing the surface", "Adsorption of tBuCOOH on Ru(0001), changing how the surface is ended"], "definition": "The energy of the slab with one adsorbate, less those of the relaxed clean slab and the free adsorbate, so that a negative one means binding. It has no zero-point, thermal or spin–orbit term.", "method": "Plane-wave PAW DFT, with a dipole correction and Gaussian smearing of 0.2 eV, extrapolated to none. r²SCAN+rVV10 relaxed the slabs at a cutoff of 570 eV with a shifted 2×2 mesh, and their energies are single points with a shifted 3×3 mesh. rev-vdW-DF2 and vdW-DF2 each relaxed the lowest structure and its references again, with no search of its own (so a looser form may be lower in it) and with the slab scaled to its own lattice, at 510 eV (570 for vdW-DF2). The free adsorbate is in a box, at Γ with 0.01 eV of smearing, relaxed from a conformer that the learned potential OrbMol chose. The DFT code's cutoffs are the middle of a smooth edge, and its single points have its search for lower electronic states. The slab's runs have no spin.", "slab": "The slab was cut from the bulk crystal, with 4 atomic layers. The lowest 2 are held at the bulk's places. Its cell has 64 Ru and 4 O, and one adsorbate on one side, which is 0.99 per nm².", "search": "The learned potential PET-MAD with D3 and another learned potential proposed poses from 240 starts and 48 further moves. DFT took a few steps in 10 trials, and went on to relax 4. The search was for the whole molecule, and didn't look for its reactions, whose products may lie much lower. Starts were put in contact, so a barrier may lie between the gas and a structure here.", "known_errors": "This sort of face wasn't checked against measurements. On others r²SCAN+rVV10 mostly bound small adsorbates too strongly, with mean errors of 23% for atoms, radicals and CO on bare metals, 31% for other molecules there and 41% on bare conducting compounds. Against the RPA on its own structures, on Cu, Ru, Mo and TiN, r²SCAN+rVV10 bound molecules more strongly by 0.42 eV on average (44%, in 38 cases), and atoms and radicals by 0.45 eV (12%, in 17). rev-vdW-DF2 did so by 21% and 13%. In 70 random cases, two searches that were at least as thorough as this one differed by over 0.05 eV in five (by up to 1.2 eV, or about 50%), and in a sixth only one of them found a minimum with the molecule whole. So a lower structure is missed in a few per cent or more. In 25 cases, 1.3 to 2 times the area moved the energy by 0.02 eV on average (1%), and 0.19 at most. On ten metallic faces two more held layers moved CO's and O's energies by 0.06 eV on average (2%), and by 0.13 at most.", "adsorption_energy_eV": {"r²SCAN+rVV10": -1.58, "rev-vdW-DF2": -1.35, "vdW-DF2": -1.13}, "agreement": "The 3 functionals agree on the sign. They span 0.45 eV, or 28% of r²SCAN+rVV10's value.", "log10_of_the_desorption_rate_per_s": {"about": "Only an estimate, which takes the binding energy for the barrier. Its prefactor of 1e16 per second is assumed, and could be off by two or three powers of ten. Each 0.1 eV of error in the energy is about another, and r²SCAN+rVV10 mostly binds too strongly, so the true rate is probably higher, and may lie outside the range. A reaction may come first.", "150 °C": {"r²SCAN+rVV10": -3, "range_over_the_functionals": [-3, 3]}, "300 °C": {"r²SCAN+rVV10": 2, "range_over_the_functionals": [2, 6]}}, "in_r²SCAN+rVV10": {"geometry": {"about": "A bond here is a distance within 0.4 Å of the sum of two covalent radii, or 0.3 Å with H.", "binding": "1 of its O is bonded to 1 Ru of the surface. It donates 1 hydrogen bond.", "bonds_to_the_surface": {"adsorbate O (which had bonds to 1 C) to surface Ru": {"ang": [2.11], "bond_index_ICOBI": [0.26]}}, "hydrogen_bonds_ang": [{"adsorbate O–H···O": 1.62}], "height_of_its_lowest_O_over_the_outermost_O_ang": 0.9, "its_most_changed_bonds_free_and_adsorbed_ang": {"C–O": [[1.357, 1.305], [1.205, 1.236]], "O–H": [[0.968, 1.003]]}, "largest_move_in_the_slab_but_for_H_ang": {"O": 0.06}, "shortest_distance_to_its_periodic_images_ang": 6.82}, "parts_of_the_energy_eV": {"straining_the_slab": 0.05, "straining_the_adsorbate": 0.17, "joining_the_two_in_those_shapes": -1.8}, "rVV10's_term_within_the_whole_eV": -0.47, "bader_charges_e": {"net_on_the_adsorbate's_atoms": 0.04, "at_its_closest_bonds_before_and_after": {"adsorbate O (which had bonds to 1 C)": [-1.23, -1.24], "surface Ru": [-0.01, 0.19]}}, "dipole_of_the_free_adsorbate_debye": 1.76, "work_function_clean_and_covered_eV": [5.29, 4.35], "d_band_centre_of_the_clean_site_from_the_fermi_level_eV": {"Ru": -1.64}, "structure": {"about": "In Å, from the slab's nearest atom, with z along the outward normal.", "cell_ang": [[10.788, 0.0, 0.0], [-5.394, 9.343, 0.0], [0.0, 0.0, 28.0]], "adsorbate": ["C -4.34 2.57 2.90", "C -2.88 2.22 3.18", "C -2.76 1.31 4.40", "C -2.06 3.51 3.39", "C -2.28 1.56 1.96", "O -2.84 1.65 0.86", "O -1.14 0.96 2.16", "H -4.93 1.68 2.66", "H -4.43 3.27 2.06", "H -4.77 3.05 3.78", "H -3.19 1.81 5.26", "H -3.31 0.38 4.24", "H -1.72 1.07 4.61", "H -2.12 4.16 2.52", "H -2.48 4.05 4.25", "H -1.02 3.29 3.60", "H -0.74 0.58 1.32"], "nearest_atoms_of_the_slab": ["O 0.00 0.00 0.00", "Ru -2.67 1.54 -1.24", "O -2.67 4.65 -0.05", "Ru 0.04 1.64 -1.20", "Ru -1.40 -0.85 -1.20", "O -5.36 -0.02 -0.05", "Ru -4.11 3.85 -1.19", "Ru -5.39 1.63 -1.19", "Ru -1.23 3.84 -1.19", "Ru -3.94 -0.85 -1.18", "Ru 1.45 -0.84 -1.17"]}}, "as_the_other_functionals_relaxed_it": {"rev-vdW-DF2": {"lattice_longer_by_percent": 0.5, "bond_from_its_O_to_Ru_ang": 2.12}, "vdW-DF2": {"lattice_longer_by_percent": 3.6, "bond_from_its_O_to_Ru_ang": 2.22}}, "orbital_levels_from_the_vacuum_eV": {"about": "An empty level within 1.2 eV of the vacuum is left out.", "r²SCAN+rVV10": {"free_adsorbate": {"highest_filled": -6.61}}}, "runs_below": "They are those on the slab with its adsorbate, and any that ran out of memory. The references' had like inputs, and are left out with their warnings. The first steps were stopped after six on purpose, which the DFT code can call a failure.", "run_times": ["relaxations with a learned potential, and not DFT (85 atoms): 27 s on one shared H100.", "search for poses with the learned potential PET-MAD-S 1.6.0 and D3 (85 atoms): 1,042 s on 16 vCPUs (AMD EPYC).", "r²SCAN+rVV10 first steps from several poses in the DFT code, 3 runs (85 atoms): 376 to 1,255 s each on 8 vCPUs (AMD EPYC, Intel Xeon).", "r²SCAN+rVV10 relaxation, 4 runs (85 atoms): 272 to 572 s each on 8 vCPUs (AMD EPYC).", "r²SCAN+rVV10 single point, 2 runs (85 atoms): 548 to 716 s each on 8 vCPUs (AMD EPYC, Intel Xeon).", "rev-vdW-DF2 relaxation (85 atoms): 527 s on 8 vCPUs (AMD EPYC).", "rev-vdW-DF2 single point (85 atoms): 99 s on 8 vCPUs (AMD EPYC).", "vdW-DF2 relaxation (85 atoms): 532 s on 8 vCPUs (AMD EPYC).", "vdW-DF2 single point (85 atoms): 99 s on 8 vCPUs (AMD EPYC)."]}